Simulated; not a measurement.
{"formula": "Zr2BC", "space_group": "Cmcm", "property": "plasma frequency and Fermi velocity", "method": {"name": "r²SCAN", "program": "The DFT code and BoltzTraP2 26.3.1", "known_error": "In our tests on 28 metals, its plasma frequencies missed the measured ones by 13% in the median and were mostly too high, most of all in the magnets Fe and FeSn, at 1.7 and 2.6 times the measured."}, "notes": ["BoltzTraP2 interpolated the bands from 872 irreducible k-points. The sums over the Fermi surface are at 300 K, without spin–orbit coupling. The plasma frequency is Drude's, unscreened. All electrons are taken to have one mean free path λ, which isn't calculated. Correlations that make electrons heavier are left out."], "structure": {"cell": {"a": 3.428, "b": 19.278, "c": 3.269}, "sites": [["Zr", "4c", 0, 0.0702, 0.25], ["Zr", "4c", 0, 0.3076, 0.25], ["B", "4c", 0, 0.4755, 0.25], ["C", "4c", 0, 0.1889, 0.25]], "relaxed_in": "r²SCAN", "starting_structure": "a calculated one from the Alexandria database"}, "values": {"plasma_frequency_eV": 3.73, "rms_fermi_velocity_1e5_m_per_s": 4.62, "resistivity_times_mean_free_path_1e-16_ohm_m2": 17.0, "lowest_plasma_frequency_eV": 2.91, "highest_plasma_frequency_eV": 4.62, "resistivity_times_mean_free_path_along_best_axis_1e-16_ohm_m2": 11.6, "resistivity_times_mean_free_path_along_worst_axis_1e-16_ohm_m2": 24.9}, "ground_state": {"method": "r²SCAN", "program": "dft", "energy_above_hull_meV_per_atom": 66, "magnetic_order": "none"}, "notes_on_the_results": {"notes": ["The plasma frequency is 4.62 eV along c, 3.45 along a and 2.91 along b, with a root mean square of 3.73. On their own k-mesh, these sums have 0.34 states per eV and atom at the Fermi level.", "The resistivity times λ is 11.6 × 10⁻¹⁶ Ω m² along c, 20.2 along a and 24.9 along b, with a harmonic mean of 17.0."]}, "run_times": {"this_property": ["r²SCAN single point with band energies (8 atoms, 384 k-points, bands at 135 k-points): 11 s on 4 vCPUs (AMD EPYC).", "r²SCAN single point with band energies, 4 runs (8 atoms, 384 k-points): from 7 s (bands at 872 k-points) to 9 s (bands at 320 k-points) on 16 vCPUs, summing to 33 s.", "BoltzTraP2, band interpolation and Boltzmann transport, 3 runs (8 atoms, 4 bands): from 3 s (135 irreducible k-points) to 10 s (872 irreducible k-points) on 4 vCPUs (Intel Xeon), summing to 17 s.", "Together these used 11 vCPU-minutes."]}}